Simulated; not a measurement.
{"formula": "Ba2SnS4", "space_group": "P2_1/c", "property": "surface energy and band edges", "of": {"face": "(0 1 0)", "termination": "S, with S at 0.97 Å beneath it as cut"}, "method": {"name": "r²SCAN+rVV10 on a slab, with HSE06 for the band edges that are marked so", "program": "dft", "known_error": "In our tests on ten faces, ionisation energies were on average 0.4 eV off in HSE06 and 0.8 in r²SCAN, and up to 1.1 and 1.7 too low (MgO), and seven faces' affinities 0.3 and 0.4 eV off on average, and up to 0.9 and 1.2; the surface energy is untested."}, "notes": ["The cut isn't flat, but goes round some atoms.", "The cut breaks 14.8 Ba–S (3.07 to 3.72 Å) bonds per nm², for the two new faces together.", "The slab is bare and stoichiometric. A learned potential (PET-OMat) chose its cut and starting positions, from which r²SCAN+rVV10 relaxed it, with its middle held. A reconstruction may have been missed.", "The values leave out spin–orbit coupling.", "The remaining notes are on the crystal's structure and ground state.", "The gap in r²SCAN+rVV10 is typically 20 to 30% too narrow, by our tests."], "structure": {"cell": {"a": 8.543, "b": 8.488, "c": 11.998, "beta": 112.59}, "sites": [["Ba", "4e", 0.0434, 0.2018, 0.3519], ["Ba", "4e", 0.4289, 0.1264, 0.1653], ["Sn", "4e", 0.2991, 0.6871, 0.9901], ["S", "4e", 0.0885, 0.6142, 0.4422], ["S", "4e", 0.2425, 0.0167, 0.6089], ["S", "4e", 0.2711, 0.5979, 0.7944], ["S", "4e", 0.4291, 0.1931, 0.9026]], "relaxed_in": "r²SCAN+rVV10", "starting_structure": "a calculated one from the Materials Project", "slab": {"atoms": 84, "thickness_A": 25.5, "surface_cell": {"a": 8.54, "b": 11.76, "gamma": 109.6}}}, "values": {"surface_energy_J_per_m2": 0.45, "ionisation_energy_eV": 5.97, "electron_affinity_eV": 3.55, "ionisation_energy_hse06_eV": 6.33, "electron_affinity_hse06_eV": 3.3, "gap_at_face_eV": 2.42, "tensile_surface_stress_averaged_over_directions_N_per_m": 0.6, "outer_atoms_move_out_from_slab_middle_A": {"S": -0.17}}, "ground_state": {"method": "r²SCAN+rVV10", "program": "dft", "energy_above_hull_meV_per_atom": 0, "magnetic_order": "none"}, "run_times": {"this_property": ["The learned potential PET-OMat, first guess at the structure, which DFT may not use (28 atoms): 10 s on 4 vCPUs (AMD EPYC).", "The learned potential PET-OMat, screening and relaxations of candidate slabs, 3 runs (at most 128 atoms): from 68 s (1 face) to 12 min (15 faces) on 16 vCPUs (AMD EPYC), summing to 15 min.", "r²SCAN+rVV10 relaxation in a fixed cell, 6 runs (4 k-points, cell with vacuum): from 40 s (56 atoms, 5 steps) to 77 s (84 atoms, 6 steps) on 16 vCPUs (AMD EPYC), summing to 6.0 min.", "r²SCAN+rVV10 single point, 12 runs: from 9 s (28 atoms, 18 k-points) to 51 s (84 atoms, 4 k-points, cell with vacuum) on 16 vCPUs (AMD EPYC), summing to 5.0 min.", "r²SCAN+rVV10 single point with band energies, 5 runs: from 9 s (28 atoms, 12 k-points, bands at 1 k-point) to 2.1 min (84 atoms, 4 k-points, bands at 14 k-points, cell with vacuum) on 16 vCPUs (AMD EPYC), summing to 6.3 min.", "HSE06 single point (28 atoms, 12 k-points): 24 s on 32 vCPUs (AMD EPYC).", "HSE06 single point, 3 runs (56 atoms, cell with vacuum): from 79 s (2 k-points) to 2.3 min (4 k-points) on 16 vCPUs (AMD EPYC), summing to 5.8 min.", "Together these used 10 vCPU-hours.", "These runs were for 3 cuts of its faces together."]}}